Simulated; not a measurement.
{"formula": "TlCrP2O7", "space_group": "P2_1/c", "property": "relaxed structure and formation energy", "method": {"name": "r²SCAN+U (U = 1 eV on Cr)", "program": "our DFT code", "known_error": "On oxides and halides with a U in our tests, it missed measured formation enthalpies by 0.03 eV per atom and volumes by 1% on average. Its competing phases and elements may have used any of our builds. Put on one zero, their energies agreed within 0.13 meV per atom in nine of ten, but about one magnetic run in fifty ended in another state."}, "notes": ["A learned potential took the relaxation's first steps, and DFT finished it. No distortion of lower symmetry was looked for, except any that an order of spins or orbitals brings, so the crystal may be unstable against one.", "The values with spin–orbit coupling rest on a further run, with no atom moved and the spins started along c. All the others leave it out. In our tests on six compounds, our DFT code and VASP differed by 0.01 eV per atom on average in the coupling's effect on the formation energy.", "The hull is built from a list of measured and predicted phases of these elements, in the same method. Most of those were relaxed by a learned potential and then loosely by DFT, which in a few left the potential's cell as it was.", "The energies of the metals with a U, and of O₂, F₂ and Cl₂, each have a shift that is fitted to measured formation enthalpies.", "A label such as P1 counts that element's sites, in the structure's order.", "The formation energy is relative to hcp Tl, Cr's fitted energy, black P (measured enthalpies usually start from red P or else from white P, which lies higher) and O₂'s fitted energy.", "Our list of phases has no other structure of this formula, so none was compared.", "In our tests on oxides, the gap in r²SCAN with a U missed measured ones by 0.5 eV on average, and was about as often too wide as too narrow.", "r²SCAN+U can choose the wrong magnetic order, or give one to a crystal that really has none."], "structure": {"cell": {"a": 7.481, "b": 9.924, "c": 8.235, "beta": 106.01}, "sites": [["Tl", "4e", 0.181, 0.1857, 0.05], ["Cr", "4e", 0.2377, 0.6006, 0.2613], ["P", "4e", 0.1317, 0.5958, 0.8331], ["P", "4e", 0.4344, 0.633, 0.6891], ["O", "4e", 0.0078, 0.5022, 0.2758], ["O", "4e", 0.0868, 0.7368, 0.7575], ["O", "4e", 0.1446, 0.5895, 0.017], ["O", "4e", 0.3168, 0.6044, 0.5116], ["O", "4e", 0.3314, 0.5546, 0.811], ["O", "4e", 0.371, 0.0745, 0.7672], ["O", "4e", 0.4446, 0.7185, 0.2401]], "relaxed_in": "r²SCAN+U (U = 1 eV on Cr)", "before_relaxation": {"source": "a measured one from the Crystallography Open Database", "space_group": "P2_1/c", "cell": {"a": 7.469, "b": 9.895, "c": 8.208, "beta": 106.02}, "sites": [["Tl", "4e", 0.1841, 0.1894, 0.0474], ["Cr", "4e", 0.2379, 0.6008, 0.2612], ["P", "4e", 0.1317, 0.595, 0.8326], ["P", "4e", 0.4351, 0.6326, 0.6889], ["O", "4e", 0.009, 0.5019, 0.2759], ["O", "4e", 0.0863, 0.7367, 0.7577], ["O", "4e", 0.1456, 0.5888, 0.0161], ["O", "4e", 0.3187, 0.6058, 0.5113], ["O", "4e", 0.3309, 0.5537, 0.8103], ["O", "4e", 0.3704, 0.0738, 0.7674], ["O", "4e", 0.4452, 0.7189, 0.2408]]}}, "values": {"formation_energy_eV_per_atom": -2.345, "energy_above_hull_meV_per_atom": 0, "band_gap_eV": 3.43, "gap_is_direct": false, "least_direct_gap_eV": 3.44, "density_g_per_cm3": 4.86, "volume_Å3_per_atom": 13.35, "magnetic_order": "antiferromagnetic", "kind_of_order_is_decided_in_this_method": true, "net_moment_μB_per_formula_unit": 0.0, "formation_energy_with_spin_orbit_eV_per_atom": -2.327, "band_gap_with_spin_orbit_eV": 3.42, "dimensions_of_bonding": 3, "is_polar": false, "nearest_neighbours_Å": {"P–O": 1.49, "Cr–O": 1.94, "Tl–O": 2.81}, "neighbours": {"Tl": "10 O at 2.81 to 3.24 Å [1 more O at 3.71 Å]", "Cr": "6 O at 1.94 to 2.01 Å [CrO₆ octahedron, angles 84 to 97°]", "P1 and P2": "4 O at 1.49 to 1.62 Å", "O1, O2 and O6": "1 P at 1.52 to 1.53 Å, 1 Cr at 1.96 to 2.01 Å (P–O–Cr 133 to 141°) and 2 Tl at 2.81 to 3.24 Å", "O3 and O4": "1 P at 1.49 to 1.51 Å, 1 Cr at 1.94 to 1.98 Å (P–O–Cr 160 to 162°) and 1 Tl at 3.10 to 3.24 Å", "O5": "2 P at 1.61 and 1.62 Å (124° apart) and 1 Tl at 3.20 Å", "O7": "1 P at 1.53 Å, 1 Cr at 1.99 Å (P–O–Cr 128°) and 1 Tl at 2.88 Å"}, "shortest_distances_of_other_pairs_Å": {"Tl–P": 3.49, "Tl–Cr": 3.8}, "lowest_mixture_of_other_formulas": [{"formula": "CrPO4", "space_group": "Imma", "share_of_atoms": 0.545, "formation_energy_eV_per_atom": -2.47, "structure_is_from": "the Materials Project"}, {"formula": "TlPO3", "space_group": "P-42_1c", "share_of_atoms": 0.455, "formation_energy_eV_per_atom": -2.075, "structure_is_from": "the Materials Project"}], "energy_above_that_mixture_meV_per_atom": -54}, "measured": ["Measured at an unlisted temperature: a = 7.469 Å, b = 9.895 Å, c = 8.208 Å and β = 106.02° (Zeitschrift für Kristallographie 210, 445, 1995; COD 8103940). The relaxed volume is 0.8% larger. In the measured cell, the relaxed fractional coordinates put every atom within 0.06 Å of its measured place.", "Measured: volume 13.25 Å³/atom (diffraction)."], "notes_on_the_results": {"notes": ["Through its 10 O, Tl shares a face with 1 Cr, edges with 3 Tl, 2 Cr and 5 P, and corners with 2 Cr and 1 P. Through its 6 O, Cr shares a face with 1 Tl, edges with 2 Tl, and corners with 2 Tl and 6 P. Through its 4 O, P1 shares edges with 3 Tl, and corners with 3 Cr and 1 P (P–O–P 124°). Through its 4 O, P2 shares edges with 2 Tl, and corners with 1 Tl, 3 Cr and 1 P (P–O–P 124°).", "The relaxed crystal is itself among the listed phases, one from the Materials Project, and the Materials Project or the COD lists a sample in its space group.", "Occupations of the d shells' natural orbitals, out of 1 for each spin, with U = 1 eV on Cr: Cr, majority 0.98 × 3, 0.27, 0.26 and minority 0.22, 0.21, 0.09, 0.08, 0.07.", "The band gap is indirect, from a point near k = (0.21, 0, 0.36) to the zone-boundary point k = (0, 0, 0.5). At their nearest, the two edges' k-points lie 0.19 Å⁻¹ apart. The least direct gap lies at Γ. Here k is in the reciprocal axes of the conventional cell."]}, "run_times": {"relaxation_and_ground_state": ["The learned potential PET-OMat, first guess at the structure, which DFT may not use (44 atoms): 19 s on 4 vCPUs (AMD EPYC).", "Our DFT code, r²SCAN+U single point, 18 runs: from 12 s (44 atoms, 20 k-points, light settings) to 33 s (88 atoms, 12 k-points, spin-polarised, light settings) on 16 vCPUs (AMD EPYC), summing to 5.7 min.", "Our DFT code, r²SCAN+U relaxation, 6 runs (spin-polarised): from 45 s (44 atoms, 72 k-points, 2 steps) to 1.8 min (88 atoms, 36 k-points, 2 steps) on 16 vCPUs (AMD EPYC), summing to 7.2 min.", "Our DFT code, r²SCAN+U single point with band energies, 4 runs (44 atoms, spin-polarised): from 29 s (12 k-points, bands at 13 k-points) to 2.5 min (72 k-points, bands at 69 k-points) on 16 vCPUs (AMD EPYC), summing to 6.1 min.", "Our DFT code, r²SCAN+U+SOC single point with band energies (44 atoms, 12 k-points, bands at 13 k-points): 77 s on 16 vCPUs (AMD EPYC).", "Together these used 5.4 vCPU-hours."]}}